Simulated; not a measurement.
{"series": "Core levels after adsorption of HfCl4 on AlN(0001)", "what_changes": "how the surface is ended", "about": "These values are gathered from the members' own records, and the series may have further members that aren't given here. A pair of members is compared in the methods that have both. The methods disagree on it if two put it in opposite orders, each by more than any stated margin, and it's otherwise too close to tell if one is within that margin. Signs are counted likewise. A percentage is null where the mean size is within the margin. Agreement between methods doesn't show that they're right.", "quantities": [{"quantity": "Hf 4f7/2 binding energy from the clean face's vacuum level, in eV", "methods_and_checks": ["Plane-wave PAW DFT in VASP 6.6.1, as the difference of total energies with and without a core hole, corrected on a surface for the hole's periodic images. Each functional takes the same structure, which r²SCAN+rVV10 in our DFT code relaxed, mostly from a learned potential's proposal. Each element's binding energies are tied to one measured line, so the functionals' agreement on their size shows little, and it's their changes between members that test them. The runs have a frozen core, and on our test molecules r²SCAN's 2p shifts of Al, Si, P and S were on average 6 to 7% larger than all-electron PySCF's, by up to 0.6 eV, and some metals' were off by as large a share or more. A small shift whose initial- and final-state parts nearly cancel can be off by a larger one. A member with unlike atoms of an element gives the sort that its note names. Unless the quantity names an element, that atom can be of another element from one member to the next, as the one that binds comes first. Outside metals each face has its own zero, its vacuum level, so a change of binding energy between faces includes that of their potentials, and spectra wouldn't show it as it stands. Members can differ in their site and coverage, and their own records have the known errors."], "members": [{"member": "AlN(0001), with three F for every four top Al atoms", "note": "4f7/2 of Hf in HfCl4, bonded to 4 Cl, and to 2 F of the surface; its own record has a doubt; its sort is unchecked against measurements", "r²SCAN": 23.98, "HSE06": 24.02, "PBEsol": 23.53}, {"member": "AlN(0001), with NH₂ on three in four of the top Al atoms and NH₃ on the rest", "note": "4f7/2 of Hf in HfCl4, bonded to 4 Cl, and to 3 N of the surface; its own record has a doubt; its sort is unchecked against measurements", "r²SCAN": 20.42, "HSE06": 20.37, "PBEsol": 20.05}, {"member": "AlN(0001), with OH on three in four of the top Al atoms and H₂O on the rest", "note": "4f7/2 of Hf in HfCl4, bonded to 4 Cl, and to 3 O of the surface; its own record has a doubt; its sort is unchecked against measurements", "r²SCAN": 21.88, "HSE06": 21.87, "PBEsol": 21.43}], "agreement": {"margin": 0.1, "all methods": {"on_each_member's_sign": {"agree": 3, "disagree": 0}, "on_each_pair's_order": {"agree": 3, "disagree": 0}}, "HSE06 against r²SCAN": {"on_each_member's_sign": {"agree": 3, "disagree": 0}, "on_each_pair's_order": {"agree": 3, "disagree": 0}, "mean_difference": -0.00667, "mean_absolute_difference_as_percent_of_the_mean_size": 0.2, "mean_absolute_difference_in_changes_between_members_as_percent_of_their_mean_size": 2.5}, "PBEsol against r²SCAN": {"on_each_member's_sign": {"agree": 3, "disagree": 0}, "on_each_pair's_order": {"agree": 3, "disagree": 0}, "mean_difference": -0.423, "mean_absolute_difference_as_percent_of_the_mean_size": 1.9, "mean_absolute_difference_in_changes_between_members_as_percent_of_their_mean_size": 2.2}}}, {"quantity": "shift from free HfCl4's Hf bonded to 4 Cl, in eV", "methods_and_checks": ["Plane-wave PAW DFT in VASP 6.6.1, as the difference of total energies with and without a core hole, corrected on a surface for the hole's periodic images. Each functional takes the same structure, which r²SCAN+rVV10 in our DFT code relaxed, mostly from a learned potential's proposal. Each element's binding energies are tied to one measured line, so the functionals' agreement on their size shows little, and it's their changes between members that test them. The runs have a frozen core, and on our test molecules r²SCAN's 2p shifts of Al, Si, P and S were on average 6 to 7% larger than all-electron PySCF's, by up to 0.6 eV, and some metals' were off by as large a share or more. A small shift whose initial- and final-state parts nearly cancel can be off by a larger one. A member with unlike atoms of an element gives the sort that its note names. Unless the quantity names an element, that atom can be of another element from one member to the next, as the one that binds comes first. Outside metals each face has its own zero, its vacuum level, so a change of binding energy between faces includes that of their potentials, and spectra wouldn't show it as it stands. Members can differ in their site and coverage, and their own records have the known errors."], "members": [{"member": "AlN(0001), with three F for every four top Al atoms", "note": "4f7/2 of Hf in HfCl4, bonded to 4 Cl, and to 2 F of the surface; counted from free HfCl4's Hf bonded to 4 Cl; its own record has a doubt; its sort is unchecked against measurements", "r²SCAN": -0.29, "HSE06": -0.24, "PBEsol": -0.35}, {"member": "AlN(0001), with NH₂ on three in four of the top Al atoms and NH₃ on the rest", "note": "4f7/2 of Hf in HfCl4, bonded to 4 Cl, and to 3 N of the surface; counted from free HfCl4's Hf bonded to 4 Cl; its own record has a doubt; its sort is unchecked against measurements", "r²SCAN": -3.85, "HSE06": -3.9, "PBEsol": -3.84}, {"member": "AlN(0001), with OH on three in four of the top Al atoms and H₂O on the rest", "note": "4f7/2 of Hf in HfCl4, bonded to 4 Cl, and to 3 O of the surface; counted from free HfCl4's Hf bonded to 4 Cl; its own record has a doubt; its sort is unchecked against measurements", "r²SCAN": -2.39, "HSE06": -2.4, "PBEsol": -2.45}], "agreement": {"margin": 0.1, "all methods": {"on_each_member's_sign": {"agree": 3, "disagree": 0}, "on_each_pair's_order": {"agree": 3, "disagree": 0}}, "HSE06 against r²SCAN": {"on_each_member's_sign": {"agree": 3, "disagree": 0}, "on_each_pair's_order": {"agree": 3, "disagree": 0}, "mean_difference": -0.00333, "mean_absolute_difference_as_percent_of_the_mean_size": 1.7, "mean_absolute_difference_in_changes_between_members_as_percent_of_their_mean_size": 2.8}, "PBEsol against r²SCAN": {"on_each_member's_sign": {"agree": 3, "disagree": 0}, "on_each_pair's_order": {"agree": 3, "disagree": 0}, "mean_difference": -0.0367, "mean_absolute_difference_as_percent_of_the_mean_size": 2.0, "mean_absolute_difference_in_changes_between_members_as_percent_of_their_mean_size": 2.0}}}, {"quantity": "Cl 2p3/2 binding energy from the clean face's vacuum level, in eV", "methods_and_checks": ["Plane-wave PAW DFT in VASP 6.6.1, as the difference of total energies with and without a core hole, corrected on a surface for the hole's periodic images. Each functional takes the same structure, which r²SCAN+rVV10 in our DFT code relaxed, mostly from a learned potential's proposal. Each element's binding energies are tied to one measured line, so the functionals' agreement on their size shows little, and it's their changes between members that test them. The runs have a frozen core, and on our test molecules r²SCAN's 2p shifts of Al, Si, P and S were on average 6 to 7% larger than all-electron PySCF's, by up to 0.6 eV, and some metals' were off by as large a share or more. A small shift whose initial- and final-state parts nearly cancel can be off by a larger one. A member with unlike atoms of an element gives the sort that its note names. Unless the quantity names an element, that atom can be of another element from one member to the next, as the one that binds comes first. Outside metals each face has its own zero, its vacuum level, so a change of binding energy between faces includes that of their potentials, and spectra wouldn't show it as it stands. Members can differ in their site and coverage, and their own records have the known errors."], "members": [{"member": "AlN(0001), with three F for every four top Al atoms", "note": "2p3/2 of Cl in HfCl4, bonded to Hf, and to Al of the surface; its own record has a doubt; its sort is unchecked against measurements", "r²SCAN": 205.64, "HSE06": 205.67, "PBEsol": 205.62}, {"member": "AlN(0001), with NH₂ on three in four of the top Al atoms and NH₃ on the rest", "note": "2p3/2 of Cl in HfCl4, bonded to Hf; its own record has a doubt; its sort is unchecked against measurements", "r²SCAN": 201.46, "HSE06": 201.44, "PBEsol": 201.61}, {"member": "AlN(0001), with OH on three in four of the top Al atoms and H₂O on the rest", "note": "2p3/2 of Cl in HfCl4, bonded to Hf; its own record has a doubt; its sort is unchecked against measurements", "r²SCAN": 202.51, "HSE06": 202.49, "PBEsol": 202.62}], "agreement": {"margin": 0.1, "all methods": {"on_each_member's_sign": {"agree": 3, "disagree": 0}, "on_each_pair's_order": {"agree": 3, "disagree": 0}}, "HSE06 against r²SCAN": {"on_each_member's_sign": {"agree": 3, "disagree": 0}, "on_each_pair's_order": {"agree": 3, "disagree": 0}, "mean_difference": -0.00333, "mean_absolute_difference_as_percent_of_the_mean_size": 0.0, "mean_absolute_difference_in_changes_between_members_as_percent_of_their_mean_size": 1.2}, "PBEsol against r²SCAN": {"on_each_member's_sign": {"agree": 3, "disagree": 0}, "on_each_pair's_order": {"agree": 3, "disagree": 0}, "mean_difference": 0.08, "mean_absolute_difference_as_percent_of_the_mean_size": 0.0, "mean_absolute_difference_in_changes_between_members_as_percent_of_their_mean_size": 4.1}}}, {"quantity": "shift from free HfCl4's Cl bonded to Hf, in eV", "methods_and_checks": ["Plane-wave PAW DFT in VASP 6.6.1, as the difference of total energies with and without a core hole, corrected on a surface for the hole's periodic images. Each functional takes the same structure, which r²SCAN+rVV10 in our DFT code relaxed, mostly from a learned potential's proposal. Each element's binding energies are tied to one measured line, so the functionals' agreement on their size shows little, and it's their changes between members that test them. The runs have a frozen core, and on our test molecules r²SCAN's 2p shifts of Al, Si, P and S were on average 6 to 7% larger than all-electron PySCF's, by up to 0.6 eV, and some metals' were off by as large a share or more. A small shift whose initial- and final-state parts nearly cancel can be off by a larger one. A member with unlike atoms of an element gives the sort that its note names. Unless the quantity names an element, that atom can be of another element from one member to the next, as the one that binds comes first. Outside metals each face has its own zero, its vacuum level, so a change of binding energy between faces includes that of their potentials, and spectra wouldn't show it as it stands. Members can differ in their site and coverage, and their own records have the known errors."], "members": [{"member": "AlN(0001), with three F for every four top Al atoms", "note": "2p3/2 of Cl in HfCl4, bonded to Hf, and to Al of the surface; counted from free HfCl4's Cl bonded to Hf; its own record has a doubt; its sort is unchecked against measurements", "r²SCAN": -0.49, "HSE06": -0.48, "PBEsol": -0.52}, {"member": "AlN(0001), with NH₂ on three in four of the top Al atoms and NH₃ on the rest", "note": "2p3/2 of Cl in HfCl4, bonded to Hf; counted from free HfCl4's Cl bonded to Hf; its own record has a doubt; its sort is unchecked against measurements", "r²SCAN": -4.66, "HSE06": -4.71, "PBEsol": -4.53}, {"member": "AlN(0001), with OH on three in four of the top Al atoms and H₂O on the rest", "note": "2p3/2 of Cl in HfCl4, bonded to Hf; counted from free HfCl4's Cl bonded to Hf; its own record has a doubt; its sort is unchecked against measurements", "r²SCAN": -3.62, "HSE06": -3.66, "PBEsol": -3.52}], "agreement": {"margin": 0.1, "all methods": {"on_each_member's_sign": {"agree": 3, "disagree": 0}, "on_each_pair's_order": {"agree": 3, "disagree": 0}}, "HSE06 against r²SCAN": {"on_each_member's_sign": {"agree": 3, "disagree": 0}, "on_each_pair's_order": {"agree": 3, "disagree": 0}, "mean_difference": -0.0267, "mean_absolute_difference_as_percent_of_the_mean_size": 1.1, "mean_absolute_difference_in_changes_between_members_as_percent_of_their_mean_size": 1.4}, "PBEsol against r²SCAN": {"on_each_member's_sign": {"agree": 3, "disagree": 0}, "on_each_pair's_order": {"agree": 3, "disagree": 0}, "mean_difference": 0.0667, "mean_absolute_difference_as_percent_of_the_mean_size": 3.0, "mean_absolute_difference_in_changes_between_members_as_percent_of_their_mean_size": 3.8}}}, {"quantity": "shift from the substrate's own line, of a surface atom that the species has changed, in eV", "methods_and_checks": ["Plane-wave PAW DFT in VASP 6.6.1, as the difference of total energies with and without a core hole, corrected on a surface for the hole's periodic images. Each functional takes the same structure, which r²SCAN+rVV10 in our DFT code relaxed, mostly from a learned potential's proposal. Each element's binding energies are tied to one measured line, so the functionals' agreement on their size shows little, and it's their changes between members that test them. The runs have a frozen core, and on our test molecules r²SCAN's 2p shifts of Al, Si, P and S were on average 6 to 7% larger than all-electron PySCF's, by up to 0.6 eV, and some metals' were off by as large a share or more. A small shift whose initial- and final-state parts nearly cancel can be off by a larger one. A member with unlike atoms of an element gives the sort that its note names. Unless the quantity names an element, that atom can be of another element from one member to the next, as the one that binds comes first. Outside metals each face has its own zero, its vacuum level, so a change of binding energy between faces includes that of their potentials, and spectra wouldn't show it as it stands. Members can differ in their site and coverage, and their own records have the known errors."], "members": [{"member": "AlN(0001), with three F for every four top Al atoms", "note": "2p3/2 of surface Al bonded to 3 N, and to Cl of the species; its own record has a doubt; its sort is unchecked against measurements. Its polar slab has a field that, by a PBEsol test of one ending, lowers the top's lines against the substrate's own by roughly 0.55 eV, which can be most of a shift.", "r²SCAN": 0.32, "HSE06": 0.33, "PBEsol": 0.28}, {"member": "AlN(0001), with NH₂ on three in four of the top Al atoms and NH₃ on the rest", "note": "1s of surface N bonded to 2 H and Al, and to Hf of the species; its own record has a doubt; its sort is unchecked against measurements. Its polar slab has a field that, by a PBEsol test of one ending, lowers the top's lines against the substrate's own by roughly 0.55 eV, which can be most of a shift.", "r²SCAN": 1.13, "HSE06": 1.09, "PBEsol": 0.99}], "agreement": {"margin": 0.1, "all methods": {"on_each_member's_sign": {"agree": 2, "disagree": 0}, "on_each_pair's_order": {"agree": 1, "disagree": 0}}, "HSE06 against r²SCAN": {"on_each_member's_sign": {"agree": 2, "disagree": 0}, "on_each_pair's_order": {"agree": 1, "disagree": 0}, "mean_difference": -0.015, "mean_absolute_difference_as_percent_of_the_mean_size": 3.4, "mean_absolute_difference_in_changes_between_members_as_percent_of_their_mean_size": 6.2}, "PBEsol against r²SCAN": {"on_each_member's_sign": {"agree": 2, "disagree": 0}, "on_each_pair's_order": {"agree": 1, "disagree": 0}, "mean_difference": -0.09, "mean_absolute_difference_as_percent_of_the_mean_size": 12.4, "mean_absolute_difference_in_changes_between_members_as_percent_of_their_mean_size": 12.3}}}]}